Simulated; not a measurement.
{"formula": "SrMg2Ag2Sn2", "space_group": "R-3m", "property": "Mössbauer parameters", "of": {"nucleus": "119Sn"}, "method": {"name": "r²SCAN", "program": "dft", "known_error": "In our tests its isomer shifts missed 27 measured ones by 0.12 mm/s on average, and its splittings were typically a quarter off, and too large for tin(II)."}, "notes": ["The parameters are for atoms at rest. Velocities are for the γ ray of 23.87 keV. The splitting has the sign of eQVzz, for the excited level's tabulated quadrupole moment Q of −132 mb (Stone, IAEA, INDC(NDS)-0833, 2021).", "The isomer shift is against CaSnO₃ or SnO₂, from the density at the nucleus by a straight line that is fitted to the measured shifts of 27 sites. How well it ranks similar crystals hasn't been tested.", "Spin–orbit coupling is left out, which can move the gradients at and beside Sn. In our tests it moved some heavy elements' by next to nothing, and Bi's in Bi₂Se₃ by over half."], "values": {"sites": {"Sn": {"isomer_shift_mm_per_s": 1.89, "quadrupole_splitting_mm_per_s": 0.11, "Vzz_1e21_V_per_m2": -1.34, "asymmetry": 0, "Vzz_axis": "along c (towards a neighbouring Mg)"}}}, "structure": {"cell": {"a": 4.727, "c": 26.407}, "sites": [["Sr", "3a", 0, 0, 0], ["Mg", "6c", 0, 0, 0.1379], ["Ag", "6c", 0, 0, 0.4398], ["Sn", "6c", 0, 0, 0.2525]], "relaxed_in": "r²SCAN", "starting_structure": "a calculated one from the Alexandria database"}, "ground_state": {"method": "r²SCAN", "program": "dft", "energy_above_hull_meV_per_atom": 8, "magnetic_order": "none"}, "notes_on_the_results": {"notes": ["At Sn, a coarser mesh of k-points changes the quadrupole splitting by 0.01 mm/s.", "By Löwdin's projections, Sn's valence shell holds 1.53 s and 3.78 p electrons, of which the p orbital along the axis of Vzz holds 1.30 electrons, and the two across it 1.24 each on average. These counts move charge from anions to cations, so they compare only between sites with like neighbours, and to about 0.03 electron. In our tests an imbalance of under 0.2 electron followed the gradient poorly. In a few test crystals an s electron was worth about +3.6 mm/s of shift, and a p electron −0.4."]}, "run_times": {"this_property": ["r²SCAN single point with electric field gradients (7 atoms, 2,916 k-points): 12 s on 16 vCPUs (AMD EPYC).", "r²SCAN single point with electric field gradients (7 atoms, 1,323 k-points): 19 s on 4 vCPUs (AMD EPYC).", "r²SCAN single point (7 atoms, 578 k-points): 19 s on 4 vCPUs (AMD EPYC).", "Together these used 5.7 vCPU-minutes."]}}